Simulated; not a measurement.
{"formula": "YCuSnSe3", "space_group": "P2_1/m", "property": "orbital make-up of the electronic states", "method": {"name": "r²SCAN+rVV10, with Löwdin's projections of the states", "program": "our DFT code", "known_error": "In our tests on 61 crystals, our DFT code and VASP agreed within 0.05 eV on a centre and 1 point on a share nine times in ten, but another choice of orbitals often changes a share by 10 to 60% of itself, and typically moves a centre by 0.1 eV, or by 0.3 for an early metal's d and 0.7 for a metal's p."}, "notes": ["Our DFT code projects the states on free atoms' orbitals, made orthogonal by Löwdin's method, and our own script averages over energy, so counts and shares are approximate.", "A shell's centre is the mean energy of the middle 80% of its filled states, over all its element's atoms, and its marks are the means around their 10% and 90% points. Its count includes its share of the bonds, so a formally empty shell has one too.", "Energies are from the valence-band top, and states are counted down to −12 eV, or −17 for Y 4d, Sn 5s, Sn 5p and Se 4p. A shell may have gaps between its marks, so its centre is a mean and needn't be a level. Weight in a distant band can pull a mark far out, and the centre too.", "The shares of the highest filled and the lowest empty state are means over any states that are degenerate with them. Those within 0.3 eV can differ, since a flatter band nearby can outweigh that state.", "The rest of the states lies in shells that aren't named, such as most elements' outer s, or in no orbital, as between the atoms. Most metals' empty p shells aren't projected on, so their neighbours' counts and shares take in part of that weight.", "The d shell of Y is wide enough to take in part of the neighbours' states, so its weight in the filled states can be too high.", "These states are calculated without spin–orbit coupling, which would split Se 4p and Sn 5p.", "The remaining notes are on the crystal's structure and ground state.", "r²SCAN+rVV10 puts Cu's and Ag's filled d levels too high, so such a compound's gap is typically 0.6 to 1.1 eV too narrow, and can close."], "values": {"filled_shells": {"Y 4d": {"electrons_per_atom": 1.9, "centre_eV": null, "lower_mark_eV": null, "upper_mark_eV": -1.1}, "Cu 3d": {"electrons_per_atom": 9.8, "centre_eV": -2.11, "lower_mark_eV": -3.6, "upper_mark_eV": -0.9}, "Sn 5s": {"electrons_per_atom": 1.9, "centre_eV": -5.95, "lower_mark_eV": -8.2, "upper_mark_eV": -1.3}, "Sn 5p": {"electrons_per_atom": 1.6, "centre_eV": null, "lower_mark_eV": null, "upper_mark_eV": -1.7}, "Se 4p": {"electrons_per_atom": 4.7, "centre_eV": -2.98, "lower_mark_eV": -5.2, "upper_mark_eV": -0.9}}, "shares_within_0.3_eV_of_the_valence_band_top_percent": {"Se 4p": 49, "Cu 3d": 37, "Y 4d": 4, "Sn 5s": 4, "Sn 5p": 3, "the rest": 2}, "shares_within_0.3_eV_of_the_conduction_band_bottom_percent": {"Y 4d": 46, "Sn 5p": 30, "Se 4p": 9, "Cu 3d": 3, "the rest": 13}, "shares_of_the_highest_filled_state_percent": {"Se 4p": 53, "Cu 3d": 34, "Sn 5s": 5, "Y 4d": 4, "Sn 5p": 2, "the rest": 2}, "shares_of_the_lowest_empty_state_percent": {"Y 4d": 60, "Sn 5p": 15, "Se 4p": 8, "Cu 3d": 3, "the rest": 13}}, "structure": {"cell": {"a": 8.422, "b": 4.005, "c": 8.856, "beta": 103.46}, "sites": [["Y", "2e", 0.1734, 0.25, 0.1699], ["Cu", "2e", 0.5784, 0.25, 0.5777], ["Sn", "2e", 0.6851, 0.25, 0.236], ["Se", "2e", 0.0691, 0.25, 0.8349], ["Se", "2e", 0.275, 0.25, 0.4946], ["Se", "2e", 0.5981, 0.25, 0.8635]], "relaxed_in": "r²SCAN+rVV10", "starting_structure": "a calculated one from the Alexandria database"}, "ground_state": {"method": "r²SCAN+rVV10", "program": "our DFT code", "energy_above_hull_meV_per_atom": 50, "magnetic_order": "none"}, "notes_on_the_results": {"notes": ["Part of Y 4d lies far down, among the s bands, which pull its lower mark down to −11.8 eV, and can pull its centre too, which comes out at −3.70 eV, so neither is given as a value.", "Part of Sn 5p lies far down, among the s bands, which pull its lower mark down to −12.6 eV, and can pull its centre too, which comes out at −4.69 eV, so neither is given as a value."]}, "run_times": {"this_property": ["Our DFT code, r²SCAN+rVV10 single point with density of states (12 atoms, 54 k-points, 686-point k-mesh for the density of states): 34 s on 16 vCPUs (AMD EPYC)."]}}